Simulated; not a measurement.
{"formula": "Pd3Pt2Au2", "space_group": "P-1", "property": "orbital make-up of the electronic states", "method": {"name": "r²SCAN, with Löwdin's projections of the states", "program": "our DFT code", "known_error": "In our tests on 61 crystals, our DFT code and VASP agreed within 0.05 eV on a centre and 1 point on a share nine times in ten, but another choice of orbitals often changes a share by 10 to 60% of itself, and typically moves a centre by 0.1 eV, or by 0.3 for an early metal's d and 0.7 for a metal's p."}, "notes": ["Our DFT code projects the states on free atoms' orbitals, made orthogonal by Löwdin's method, and our own script averages over energy, so counts and shares are approximate.", "A shell's centre is the mean energy of the middle 80% of its filled states, over all its element's atoms, and its marks are the means around their 10% and 90% points. Its count includes its share of the bonds, so a formally empty shell has one too.", "Energies are from the Fermi level, and states are counted down to −12 eV. A shell may have gaps between its marks, so its centre is a mean and needn't be a level. Weight in a distant band can pull a mark far out, and the centre too.", "Densities of states are of both spins, and are converged to about 5%, except beside narrow peaks and in dips. Those at the Fermi level are averaged over about 0.1 eV, so beside a steep edge they take in its tail.", "The rest of the states lies in shells that aren't named, such as most elements' outer s, or in no orbital, as between the atoms. Most metals' empty p shells aren't projected on, so their neighbours' counts and shares take in part of that weight.", "These states are calculated without spin–orbit coupling, which would split Au 5d and Pt 5d."], "caution": "The crystal's structure or ground state is in some doubt; see the notes after the results.", "structure": {"cell": {"a": 4.838, "b": 4.866, "c": 4.912, "alpha": 99.59, "beta": 99.15, "gamma": 100.16}, "sites": [["Pd", "1a", 0, 0, 0], ["Pd", "2i", 0.4329, 0.8598, 0.7158], ["Pt", "2i", 0.2834, 0.5714, 0.134], ["Au", "2i", 0.1466, 0.2869, 0.5715]], "relaxed_in": "r²SCAN", "starting_structure": "a calculated one from the Alexandria database"}, "values": {"filled_shells": {"Pd 4d": {"electrons_per_atom": 9.3, "centre_eV": -2.37, "lower_mark_eV": -4.9, "upper_mark_eV": -0.5}, "Pt 5d": {"electrons_per_atom": 9.0, "centre_eV": -2.76, "lower_mark_eV": -5.4, "upper_mark_eV": -0.4}, "Au 5d": {"electrons_per_atom": 9.7, "centre_eV": -4.14, "lower_mark_eV": -5.8, "upper_mark_eV": -1.4}}, "states_at_the_fermi_level_per_eV_per_atom": 1.23, "mean_states_per_eV_per_atom_in_ranges_from_the_fermi_level": {"−1.5 to 0 eV": 1.62, "−0.3 to 0 eV": 1.7, "0 to 0.3 eV": 0.81, "0 to 1.5 eV": 0.39}, "shares_at_the_fermi_level_percent": {"Pd 4d": 46, "Pt 5d": 40, "Au 5d": 8, "the rest": 6}, "states_at_the_fermi_level_per_eV_per_atom_of_its_element": {"Pd 4d": 1.32, "Pt 5d": 1.72, "Au 5d": 0.36}}, "ground_state": {"method": "r²SCAN", "program": "our DFT code", "energy_above_hull_meV_per_atom": 63, "magnetic_order": "ferromagnetic", "kind_of_order_is_decided_in_this_method": false}, "notes_on_the_results": {"notes": ["Within 1.5 eV of the Fermi level the density of states, per eV and atom and averaged over about 0.1 eV, is highest (1.97) at −0.30 eV. Within 1.5 eV of the Fermi level it is lowest (0.25) at +0.75 eV.", "The remaining notes are on the crystal's structure and ground state.", "The magnetic order is undecided, since the lowest states are too close to rank with confidence. DFT often gives a metal weak moments that the real one lacks, so this one's may not be real.", "The moments vanish in a run with spin–orbit coupling, so the magnetic order that is given may exist only without it."]}, "run_times": {"this_property": ["Our DFT code, r²SCAN single point with density of states (7 atoms, 8×8×8 k-mesh, 14×14×14 k-mesh for the density of states, spin-polarised): 2.3 min on 16 vCPUs (AMD EPYC)."]}}